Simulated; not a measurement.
{"formula": "LiI", "space_group": "Fm-3m", "property": "the electronic permittivity and Born charges in a chosen functional, on the same structure", "method": {"name": "the electrons' response, starting from the crystal as relaxed in r²SCAN+rVV10", "program": "our DFT code", "settings": {"functional": "r2scan"}, "run_in": "r²SCAN", "as_run": ["Our DFT code calculated the response to a field by perturbation theory in r²SCAN, on the structure from r²SCAN+rVV10."], "by_quantity": ["birefringence: r²SCAN, on the structure from r²SCAN+rVV10, of the electrons alone, at long wavelengths; in size", "electronic permittivity: r²SCAN, on the structure from r²SCAN+rVV10", "refractive index: r²SCAN, on the structure from r²SCAN+rVV10, of the electrons alone, at long wavelengths"], "in_general": "Perturbation theory in the chosen functional, with no U, gives the electrons' response to a uniform field, with local fields and exchange and correlation. The structure and magnetic order stay the ground state's, so a difference between functionals is the electrons' alone. Against about 20 crystals' measurements, the mean permittivity in PBEsol was typically 10% high, in r²SCAN 4% high and in HSE06 2% off, more at narrow gaps. Our DFT code, or in a repeat VASP, gives the permittivity and the Born charges, and our own scripts impose the crystal's symmetry and the charges' sum rule, and take square roots for the indices."}, "notes": ["Our DFT code calculated the response to a field by perturbation theory in r²SCAN, on the structure from r²SCAN+rVV10."], "values": {"electronic_permittivity_in_r²SCAN": 3.87, "refractive_index_in_r²SCAN": 1.968, "birefringence_in_r²SCAN": 0}, "structure": {"cell": {"a": 5.964}, "sites": [["Li", "4a", 0, 0, 0], ["I", "4b", 0.5, 0.5, 0.5]], "relaxed_in": "r²SCAN+rVV10", "starting_structure": "a measured one from the Crystallography Open Database"}, "notes_on_the_results": {"notes": ["Electronic permittivity ε∞, with the ions held: 3.87. Well below the gap and above the vibrations, the mean gives a refractive index of 1.968.", "Born charges in e, as means over directions: Li +1.30, I −1.30."]}, "run_times": {"this_calculation": ["Our DFT code, r²SCAN single point (2 atoms, 6×6×6 k-mesh): 2 s on 4 vCPUs (Intel Xeon).", "Our DFT code, r²SCAN DFPT permittivity and Born charges with their ground state (2 atoms, 6×6×6 k-mesh, 6×6×6 k-mesh for the field's response in a reduced basis): 36 s on 4 vCPUs (Intel Xeon).", "Together these used 2.5 vCPU-minutes."]}}